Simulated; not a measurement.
{"formula": "CaMgCd4", "space_group": "C2/m", "property": "plasma frequency and Fermi velocity", "method": {"name": "r²SCAN", "program": "The DFT code and BoltzTraP2 26.3.1", "known_error": "In our tests on 28 metals, its plasma frequencies missed the measured ones by 13% in the median and were mostly too high, most of all in the magnets Fe and FeSn, at 1.7 and 2.6 times the measured."}, "notes": ["BoltzTraP2 interpolated the bands from 3116 irreducible k-points. The sums over the Fermi surface are at 300 K, without spin–orbit coupling. The plasma frequency is Drude's, unscreened. All electrons are taken to have one mean free path λ, which isn't calculated. Correlations that make electrons heavier are left out."], "structure": {"cell": {"a": 8.472, "b": 4.889, "c": 6.876, "beta": 90.18}, "sites": [["Ca", "2a", 0, 0, 0], ["Mg", "2c", 0, 0, 0.5], ["Cd", "4i", 0.3331, 0, 0.7326], ["Cd", "4i", 0.3338, 0, 0.2674]], "relaxed_in": "r²SCAN", "starting_structure": "a calculated one from the Alexandria database"}, "values": {"plasma_frequency_eV": 6.29, "rms_fermi_velocity_1e5_m_per_s": 9.61, "resistivity_times_mean_free_path_1e-16_ohm_m2": 12.4, "lowest_plasma_frequency_eV": 6.17, "highest_plasma_frequency_eV": 6.5, "resistivity_times_mean_free_path_along_best_axis_1e-16_ohm_m2": 12.3, "resistivity_times_mean_free_path_along_worst_axis_1e-16_ohm_m2": 12.5}, "ground_state": {"method": "r²SCAN", "program": "dft", "energy_above_hull_meV_per_atom": 23, "magnetic_order": "none"}, "notes_on_the_results": {"notes": ["The plasma frequency is 6.50 eV along c, 6.18 along a and 6.17 along b, with a root mean square of 6.29. On their own k-mesh, these sums have 0.39 states per eV and atom at the Fermi level.", "The resistivity times λ is 12.3 × 10⁻¹⁶ Ω m² at 3° from c and 12.5 across that direction, with a harmonic mean of 12.4.", "The remaining notes are on the crystal's structure and ground state.", "The crystal's structure is within 0.1 Å of space group P6/mmm."]}, "run_times": {"this_property": ["r²SCAN single point with band energies, 7 runs (6 atoms, 320 k-points): from 9 s (bands at 171 k-points) to 54 s (bands at 1,150 k-points) on 16 vCPUs (Intel Xeon), summing to 2.9 min.", "BoltzTraP2, band interpolation and Boltzmann transport, 4 runs (6 atoms, 6 bands): from 12 s (171 irreducible k-points) to 50 s (3,116 irreducible k-points) on 4 vCPUs (Intel Xeon), summing to 93 s.", "Together these used 53 vCPU-minutes."]}}